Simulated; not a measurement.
{"formula": "C5H5BF3NO", "space_group": "P-1", "property": "spin–orbit splittings at the band edges", "method": {"name": "r²SCAN with spin–orbit coupling", "program": "dft", "known_error": "In our tests on 11 semiconductors with no atom heavier than tellurium, r²SCAN's split-off energies were typically 5% under the measured ones (in Carrier and Wei, arXiv:cond-mat/0403409), while its gaps are usually too narrow, and its spin splittings have had only one test against measurement (Sakano et al., arXiv:1205.3005)."}, "notes": ["The bands, and so the gap, were made self-consistent with spin–orbit coupling, with no atom moved.", "The crystal has an inversion, which with time reversal keeps every level twofold, so no band's spins are split.", "Coordinates of k are in the reciprocal axes of the conventional cell.", "The remaining notes are on the crystal's structure and ground state.", "In a crystal of molecules, the gap in r²SCAN+rVV10 was typically 35 to 45% narrower than by G₀W₀ in our tests."], "structure": {"cell": {"a": 4.496, "b": 7.669, "c": 8.907, "alpha": 97.14, "beta": 93.4, "gamma": 95.02}, "sites": [["C", "2i", 0.0142, 0.196, 0.2817], ["C", "2i", 0.1294, 0.7045, 0.6048], ["C", "2i", 0.1942, 0.0617, 0.2985], ["C", "2i", 0.2324, 0.6117, 0.8294], ["C", "2i", 0.2842, 0.5849, 0.6749], ["H", "2i", 0.0227, 0.2141, 0.0449], ["H", "2i", 0.1143, 0.7203, 0.4859], ["H", "2i", 0.2375, 0.0264, 0.412], ["H", "2i", 0.3089, 0.5433, 0.9208], ["H", "2i", 0.4181, 0.4869, 0.6242], ["B", "2i", 0.4839, 0.8215, 0.2083], ["O", "2i", 0.3134, 0.9801, 0.1869], ["N", "2i", 0.0565, 0.7424, 0.8542], ["F", "2i", 0.28, 0.6728, 0.1835], ["F", "2i", 0.3071, 0.1835, 0.8996], ["F", "2i", 0.3804, 0.1583, 0.6455]], "relaxed_in": "r²SCAN+rVV10", "starting_structure": "a measured one from the Crystallography Open Database"}, "values": {"r²SCAN_gap_without_the_coupling_eV": 2.73, "r²SCAN_gap_with_the_coupling_eV": 2.73, "valence_top_at": "zone-boundary point k = (0.5, 0, −0.5)", "conduction_bottom_at": "zone-boundary point k = (0, 0.5, −0.5)", "valence_spin_splitting_meV": 0, "valence_spin_splitting_coefficient_α_eV_Å": 0, "conduction_spin_splitting_meV": 0, "conduction_spin_splitting_coefficient_α_eV_Å": 0}, "ground_state": {"method": "r²SCAN+rVV10", "program": "dft", "energy_above_hull_meV_per_atom": 218, "magnetic_order": "none"}, "notes_on_the_results": {"notes": ["Without the coupling, neither edge is a threefold level that lies clear of the other bands, so no split-off energy is given.", "The remaining notes are on the crystal's structure and ground state.", "Its volume ends 7% smaller than in the measured structure from which it began. The calculation leaves out thermal and zero-point expansion."]}, "run_times": {"this_property": ["r²SCAN single point, 2 runs (32 atoms): 7 s (36 k-points) and 12 s (140 k-points) on 16 vCPUs (AMD EPYC).", "r²SCAN single point with band energies, 3 runs (32 atoms, 36 k-points): from 7 s (bands at 15 k-points) to 11 s (bands at 66 k-points) on 16 vCPUs (AMD EPYC), summing to 29 s.", "r²SCAN+SOC single point with band energies (32 atoms, 36 k-points, with a search for the band edges over many further k-points): 17 s on 16 vCPUs (AMD EPYC).", "Together these used 17 vCPU-minutes."]}}